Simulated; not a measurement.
{"formula": "Ag2Co2NpS6", "space_group": "C2/m", "property": "effective masses", "method": {"name": "r²SCAN without spin–orbit coupling or phonons, as the bare bands' conductivity masses, averaged over each edge's carriers at 300 K", "program": "The DFT code and BoltzTraP2 26.3.1", "known_error": "We have no test on magnets or on f bands, whose masses depend strongly on the functional."}, "notes": ["A carrier's mass is the harmonic mean over directions.", "The distance to the next band is the least at one k-point, among the states within 0.1 eV of the edge.", "A density-of-states mass is that of one band with both spins which would hold as many carriers.", "The moments are held in their order, which a real crystal may have lost at 300 K. Another order, even of nearly the same energy, can halve or double a heavy mass.", "In reality an actinide's 5f bands are much changed by spin–orbit coupling and by correlation, which are left out, so the figures for any edge that is made of them are only a rough guide.", "Coordinates of k are in the reciprocal axes of the conventional cell.", "The remaining notes are on the crystal's structure and ground state.", "A partly filled 5f shell has several states in r²SCAN, and a calculation can end in one that is up to 0.1 eV per atom above the lowest, with another gap and another ranking of the magnetic orders.", "The ground state's moments on neptunium are the spins alone, without the orbital moments that spin–orbit coupling brings. The real moments on neptunium, and their order, may be quite different, or they may vanish.", "r²SCAN puts the filled 5f levels of neptunium too high and the empty ones too low, so the real gap may be much wider than r²SCAN's.", "r²SCAN can choose the wrong magnetic order, or give one to a crystal that really has none."], "caution": "Some of these results are doubtful; see the notes after them.", "structure": {"cell": {"a": 5.953, "b": 10.414, "c": 6.67, "beta": 105.06}, "sites": [["Ag", "4g", 0, 0.1419, 0], ["Co", "4h", 0, 0.333, 0.5], ["Np", "2c", 0, 0, 0.5], ["S", "4i", 0.322, 0, 0.2889], ["S", "8j", 0.2499, 0.1926, 0.7103]], "relaxed_in": "r²SCAN", "starting_structure": "a calculated one from the Alexandria database"}, "values": {"electron_mass_mₑ": 1.6, "electron_masses_by_direction_mₑ": {"at 17° from the normal to the ab plane": 1.1, "along b": 1.6, "at 17° from a": 2.8}, "electron_density_of_states_mass_mₑ": 2.5, "effective_density_of_conduction_states_at_300_K_per_cm3": 9.7e+19, "conduction_bottom_at": "near k = (0.25, 0.97, 0.36)", "distance_to_the_next_conduction_band_of_its_spin_eV": 0.1, "distance_to_the_conduction_bottom_of_the_other_spin_eV": 0.0, "hole_mass_mₑ": 1.4, "hole_masses_by_direction_mₑ": {"at 10° from [101]": 0.94, "along b": 1.2, "at 3° from [10−1]": 4.7}, "hole_density_of_states_mass_mₑ": 1.6, "effective_density_of_valence_states_at_300_K_per_cm3": 5.1e+19, "valence_top_at": "near k = (0, 0.44, 0)", "distance_to_the_next_valence_band_of_its_spin_eV": 0.44, "distance_to_the_valence_top_of_the_other_spin_eV": 0.47}, "ground_state": {"method": "r²SCAN", "program": "dft", "energy_above_hull_meV_per_atom": 89, "magnetic_order": "ferromagnetic", "kind_of_order_is_decided_in_this_method": false}, "notes_on_the_results": {"notes": ["HSE06 puts the conduction bottom near k = (0.67, 0, −0.33), so the electrons' masses may differ from these.", "HSE06 puts the valence top at zone-boundary point k = (0, 0, 0.5), so the holes' masses may differ from these.", "The gap of these bands, 0.36 eV, is well under HSE06's, 1.09, so their edges may be other states than the real ones, or have other shapes.", "The remaining notes are on the crystal's structure and ground state.", "The magnetic order is undecided, since the lowest states are too close to rank with confidence.", "The gap depends on the order: in r²SCAN and on the same k-points, another state, with opposed spins and no net moment, has a gap that is 0.13 eV wider."]}, "run_times": {"this_property": ["r²SCAN single point with band energies, 6 runs (11 atoms, 240 k-points, spin-polarised): from 37 s (bands at 88 k-points) to 1.9 min (bands at 264 k-points) on 16 vCPUs, summing to 7.3 min.", "BoltzTraP2, band interpolation and Boltzmann transport (11 atoms, 8 bands, 605 irreducible k-points): 9 s on 4 vCPUs (Intel Xeon).", "Together these used 2.0 vCPU-hours."]}}